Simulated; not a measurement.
{"material": "amorphous In₅₄Sn₃₀Zn₁₆ oxide", "nominal_atomic_percent": {"In": 21.01, "O": 61.09, "Sn": 11.67, "Zn": 6.23}, "how_its_cells_were_made": "The learned potential PET-MAD-S 1.6 cooled 6 melts of about 102 atoms (starting temperature 3500 to 3800 K) at 76 to 84 K/ps, with its pressure corrected to DFT's, to 45% of their starting temperature, and then to 300 K in a few ps. VASP, in r²SCAN+rVV10 without spin, then relaxed each glass's atoms and volume at 0 K. Springs kept the hot anions from pairing. So fast a quench leaves more disorder than a real glass has, and the composition may really crystallise or unmix.", "cell": "Number 3 of 6. One cell's values scatter about the glass's.", "atoms_in_the_cell": {"In": 22, "O": 62, "Sn": 11, "Zn": 7}, "structure": {"method": "A learned potential's quench, last relaxed in r²SCAN+rVV10 by our DFT code.", "cubic_cell_side_angstrom": 10.969, "positions_angstrom": {"In": [[2.79, 4.01, 8.54], [5.14, 10.3, 0.05], [4.44, 0.13, 5.5], [6.55, 6.85, 2.07], [0.09, 1.57, 9.3], [1.08, 2.08, 6.24], [8.5, 4.17, 10.05], [6.65, 7.08, 5.43], [10.02, 0.85, 3.71], [9.51, 9.83, 6.42], [0.79, 6.3, 10.39], [8.33, 7.51, 8.82], [4.25, 9.1, 2.78], [4.99, 3.54, 5.41], [3.76, 7.39, 0.05], [5.96, 5.47, 8.35], [3.6, 7.93, 7.8], [10.96, 3.19, 1.18], [2.21, 1.64, 3.46], [0.41, 9.01, 9.16], [7.31, 9.91, 4.14], [3.24, 0.37, 8.59]], "O": [[9.94, 4.37, 2.67], [4.78, 7.01, 6.33], [2.99, 0.84, 1.74], [4.47, 4.16, 7.41], [3.7, 4.08, 10.37], [10.28, 4.96, 0.09], [4.52, 6.69, 9.22], [10.07, 5.95, 5.5], [3.14, 9.99, 7.03], [8.7, 0.55, 5.37], [4.1, 5.01, 4.29], [10.3, 7.2, 8.17], [0.37, 9.99, 7.39], [4.8, 5.8, 1.38], [2.16, 7.88, 9.45], [7.39, 6.47, 7.25], [0.52, 2.62, 4.19], [9.12, 3.39, 4.97], [8.89, 10.22, 2.79], [0.92, 4.19, 6.29], [6.33, 2.9, 3.86], [3.13, 9.97, 4.31], [8.35, 1.98, 2.43], [4.16, 1.08, 10.26], [7.37, 5.82, 3.85], [10.26, 7.23, 2.6], [5.59, 0.05, 3.41], [0.73, 9.31, 2.09], [1.36, 2.48, 10.73], [10.5, 7.94, 10.7], [6.03, 8.23, 3.67], [2.35, 3.5, 2.08], [8.29, 8.45, 5.31], [3.51, 2.0, 5.09], [9.25, 4.08, 8.0], [5.06, 2.79, 1.43], [3.17, 9.47, 0.76], [10.82, 9.06, 4.87], [5.24, 9.67, 9.02], [5.41, 8.43, 1.02], [2.07, 7.6, 6.28], [9.53, 2.35, 10.61], [10.07, 10.51, 0.17], [7.63, 1.3, 8.16], [6.74, 3.34, 6.59], [7.52, 6.06, 9.92], [2.12, 6.37, 1.01], [1.44, 5.65, 3.67], [6.78, 0.43, 0.73], [1.1, 5.12, 8.75], [0.36, 1.2, 2.05], [3.18, 7.36, 3.2], [4.97, 1.02, 7.46], [6.46, 3.72, 9.62], [8.26, 9.49, 8.17], [7.54, 4.68, 1.39], [2.04, 2.05, 8.09], [10.31, 1.64, 7.36], [1.41, 10.85, 9.83], [6.17, 10.04, 5.99], [8.18, 7.7, 1.12], [1.06, 0.41, 5.0]], "Sn": [[7.99, 3.95, 3.32], [9.76, 8.91, 1.44], [8.55, 2.47, 6.7], [6.57, 10.61, 7.85], [10.63, 5.41, 7.35], [3.15, 5.32, 2.55], [1.44, 10.7, 0.91], [1.6, 9.48, 5.68], [0.01, 4.53, 4.43], [3.29, 2.48, 0.5], [6.32, 1.57, 2.33]], "Zn": [[3.28, 6.63, 5.11], [1.25, 7.48, 2.66], [8.7, 0.82, 0.6], [5.89, 2.54, 8.24], [5.68, 4.34, 0.35], [9.76, 7.51, 4.44], [9.24, 6.0, 1.4]]}}, "density": {"method": "The volume that VASP's r²SCAN+rVV10 gave after the learned potential's quench.", "known_error": "It was 4% from the measured density (root mean square) in 45 oxide glasses and dense films.", "g_per_cm3": 6.64}, "thermal_conductivity": {"method": "Calculated by the harmonic theory of Allen and Feldman, in r²SCAN+rVV10 without spin, by our plane-wave PAW DFT code. That relaxed the cell's atoms again at its volume, to 0.003 eV/Å, and found its force constants by perturbation theory, at 500 eV and Γ. They were interpolated to 4×4×4 wavevectors, with the long-ranged forces of the Born charges. A mode's diffusivity sums its couplings to the others by the heat flux, and we gave that sum's delta function a Gaussian's standard deviation of 0.98 meV, which is four spacings of the lower half of the modes. The modes have Bose–Einstein statistics, and the structure is frozen at every temperature. Anharmonicity, the long free paths of sound waves, any electrons' heat and a film's interfaces are left out.", "known_error": "It usually reads low, and it failed its check on films. For about 55 bulk oxide glasses at room temperature, it gave a median 0.8 of the measured value, and 0.65 to 1.1 for eight in ten. About a quarter of those were measured as diffusivities, which we multiplied by our own heat capacities. For 19 oxide and nitride films the median was 0.8 too, but that range was 0.5 to 1.6, and it predicted the changes between one laboratory's films no better than assuming none. In–Zn and In–Ga–Zn oxides read 0.45 to 0.75, and no oxide of Hf or Zr could be checked. Other temperatures are nearly unchecked, and the cold values can be much lower still, as Si₃N₄'s was at 100 K.", "at_300_k_w_per_m_k": 0.835, "along_x_y_and_z_at_300_k_w_per_m_k": [0.841, 0.833, 0.832], "by_temperature_w_per_m_k": {"100 K": 0.481, "150 K": 0.625, "200 K": 0.722, "250 K": 0.789, "300 K": 0.835, "400 K": 0.891, "500 K": 0.922, "600 K": 0.94}}, "dielectric_response": {"method": "Perturbation theory in r²SCAN+rVV10 by our DFT code, on a shifted 2×2×2 mesh, with the ions' part from the harmonic modes at Γ. One soft mode can dominate that part in a cell.", "known_error": "These weren't themselves checked against measurements. In 356 oxide cells both constants were a median 2% above those of a method in VASP, whose static constant erred by about 25% against measured oxides. That one was 1.6 to 1.8 times too high for five of nine films with much La or Zr, and only 0.4 to 0.6 of the four highest measured constants, those of Nb₂O₅, SrTa₂O₆, LaLuO₃ and a bismuth borate.", "electronic_dielectric_constant": 4.46, "static_dielectric_constant": 19.5, "mean_born_charges_e": {"In": 3.28, "O": -2.12, "Sn": 4.01, "Zn": 2.19}}, "run_times": ["r²SCAN+rVV10 relaxation, perturbation theory with a field and Allen–Feldman sums in our DFT code (102 atoms): 770 s on 16 vCPUs (AMD EPYC)."]}